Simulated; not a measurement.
{"formula": "Y2Zn2Sn", "space_group": "Cmmm", "property": "orbital make-up of the electronic states", "method": {"name": "r²SCAN, with Löwdin's projections of the states", "program": "our DFT code", "known_error": "In our tests on 61 crystals, our DFT code and VASP agreed within 0.05 eV on a centre and 1 point on a share nine times in ten, but another choice of orbitals often changes a share by 10 to 60% of itself, and typically moves a centre by 0.1 eV, or by 0.3 for an early metal's d and 0.7 for a metal's p."}, "notes": ["Our DFT code projects the states on free atoms' orbitals, made orthogonal by Löwdin's method, and our own script averages over energy, so counts and shares are approximate.", "A shell's centre is the mean energy of the middle 80% of its filled states, over all its element's atoms, and its marks are the means around their 10% and 90% points. Its count includes its share of the bonds, so a formally empty shell has one too.", "In our tests against measurement (in arXiv:1505.05245 and arXiv:2007.11150), r²SCAN put the d states of Zn and Cd 1.6 to 3.2 eV too high.", "Energies are from the Fermi level, and states are counted down to −17 eV. A shell may have gaps between its marks, so its centre is a mean and needn't be a level. Weight in a distant band can pull a mark far out, and the centre too.", "Densities of states are of both spins, and are converged to about 5%, except beside narrow peaks and in dips. Those at the Fermi level are averaged over about 0.1 eV, so beside a steep edge they take in its tail.", "The rest of the states lies in shells that aren't named, such as most elements' outer s, or in no orbital, as between the atoms. Most metals' empty p shells aren't projected on, so their neighbours' counts and shares take in part of that weight.", "The d shell of Y is wide enough to take in part of the neighbours' states, so its weight in the filled states and at the Fermi level can be too high.", "These states are calculated without spin–orbit coupling, which would split Sn 5p."], "values": {"filled_shells": {"Y 4d": {"electrons_per_atom": 2.4, "centre_eV": -1.92, "lower_mark_eV": -6.1, "upper_mark_eV": -0.2}, "Zn 3d": {"electrons_per_atom": 9.9, "centre_eV": -7.4, "lower_mark_eV": -7.8, "upper_mark_eV": -7.0}, "Sn 5s": {"electrons_per_atom": 1.4, "centre_eV": -7.63, "lower_mark_eV": -8.9, "upper_mark_eV": -4.0}, "Sn 5p": {"electrons_per_atom": 3.2, "centre_eV": -2.44, "lower_mark_eV": -5.1, "upper_mark_eV": -0.8}}, "states_at_the_fermi_level_per_eV_per_atom": 0.67, "mean_states_per_eV_per_atom_in_ranges_from_the_fermi_level": {"−1.5 to 0 eV": 0.56, "−0.3 to 0 eV": 0.73, "0 to 0.3 eV": 0.68, "0 to 1.5 eV": 0.53}, "shares_at_the_fermi_level_percent": {"Y 4d": 71, "Sn 5p": 10, "Zn 3d": 1, "the rest": 18}, "states_at_the_fermi_level_per_eV_per_atom_of_its_element": {"Y 4d": 1.19, "Zn 3d": 0.019, "Sn 5s": 0.016, "Sn 5p": 0.32}}, "structure": {"cell": {"a": 4.403, "b": 13.856, "c": 3.661}, "sites": [["Y", "4i", 0, 0.126, 0], ["Zn", "4j", 0, 0.2956, 0.5], ["Sn", "2c", 0.5, 0, 0.5]], "relaxed_in": "r²SCAN", "starting_structure": "a calculated one from the Alexandria database"}, "ground_state": {"method": "r²SCAN", "program": "our DFT code", "energy_above_hull_meV_per_atom": 59, "magnetic_order": "none"}, "notes_on_the_results": {"notes": ["Within 1.5 eV of the Fermi level the density of states, per eV and atom and averaged over about 0.1 eV, is highest (0.86) at +1.30 eV. Within 1.5 eV of the Fermi level it is lowest (0.21) at +0.65 eV."]}, "run_times": {"this_property": ["Our DFT code, r²SCAN single point with density of states (5 atoms, 810 k-points, 4,608-point k-mesh for the density of states): 22 s on 16 vCPUs (AMD EPYC)."]}}